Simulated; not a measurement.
{"formula": "Zr3In", "space_group": "Pm-3m", "property": "electron–phonon coupling and superconductivity", "method": {"name": "Harmonic phonons and their coupling to the electrons by linear response in r²SCAN, without spin–orbit coupling, and then the isotropic Eliashberg equations, with an assumed μ* of 0.13, the conventional value (arXiv:cond-mat/9604124), which we take at the phonons' root mean square energy", "program": "dft", "known_error": "In our tests on 39 superconductors it gave 0.3 to 5.5 times the measured transition temperature, and typically 1.3 times, on 20 its λ was typically 1.5 times the value inferred from experiment, and a few metals that hardly superconduct, or don't, got transitions of up to 12 K."}, "notes": ["The mesh of phonons stands for a supercell 13 Å wide. The electrons' smearing of 0.4 eV, with which the phonons were calculated, can hide a weak charge-density wave. For the sums over the Fermi surface, the phonons and their coupling were interpolated onto a much denser mesh.", "Our own script gets the gap at 0 K, which is Δ and not 2Δ, from the isotropic transition by Mitrović's fit, the coherence length from that gap, and the penetration depth from λ and the plasma energy, as means over directions for a crystal without defects."], "caution": "Some of these results are doubtful; see the notes after them.", "values": {"electron_phonon_coupling_lambda": 0.43, "lambda_by_the_element_that_moves": {"Zr": 0.33, "In": 0.1}, "three_lowest_branches_share_of_lambda_percent": 36, "most_strongly_coupled_share_of_the_zone_that_gives_half_of_lambda_percent": 34, "superconducting_temperature_K": 0.45, "superconducting_temperature_at_other_mu_star_K": {"0.10": 0.95, "0.16": 0.17}, "superconducting_temperature_anisotropic_K": 0.5, "superconducting_temperature_by_mcmillans_formula_K": 0.52, "superconducting_temperature_by_allen_and_dynes_formula_K": 0.53, "superconducting_gap_meV": 0.069, "london_penetration_depth_nm": 63, "coherence_length_nm": 900, "sommerfeld_coefficient_with_phonon_enhancement_mJ_per_K2_per_mol_of_formula_units": 8.9, "states_of_both_spins_at_fermi_level_per_eV_per_atom": 0.66, "plasma_energy_eV": 3.8, "root_mean_square_fermi_speed_1e6_m_per_s": 0.43, "coupling_weighted_logarithmic_mean_phonon_energy_meV": 14, "coupling_weighted_root_mean_square_phonon_energy_meV": 16, "lambda_times_mean_square_phonon_energy_meV2": 110, "phonon_energy_below_which_half_of_lambda_lies_meV": 16, "highest_phonon_energy_meV": 24}, "structure": {"cell": {"a": 4.465}, "sites": [["Zr", "3c", 0, 0.5, 0.5], ["In", "1a", 0, 0, 0]], "relaxed_in": "r²SCAN", "starting_structure": "a measured one from the Crystallography Open Database"}, "ground_state": {"method": "r²SCAN", "program": "dft", "energy_above_hull_meV_per_atom": 0, "magnetic_order": "none"}, "notes_on_the_results": {"notes": ["The density of states is averaged over much less than 0.1 eV, and a mean over that range differs from it.", "The anisotropic transition temperature is from equations that let the gap vary over the Fermi surface, and follow the density of states away from the Fermi level. At a quarter of that temperature, the middle 90% of the states at the Fermi level have gaps of 0.058 to 0.091 meV, a spread of 46% of their mean. With a transition under 1 K, that spread is unsure, and isn't among the values.", "With an eighth of the points on the mesh for the Fermi surface, λ comes out 3% higher, and the transition within 0.1 K. The full mesh's density of states is within 3% of the converged one. The phonons' own mesh wasn't refined. The phonons were calculated directly at none of the wavevectors that would double the primitive cell, so an instability there could be missed.", "The remaining notes are on the crystal's structure and ground state.", "Only estimates put some other structures of this formula higher, so one may still be lower. They rest partly on a stored DFT result in the DFT code's r²SCAN+rVV10, shifted by a fit to the scale of the DFT code's r²SCAN, and partly on a structure that a learned potential relaxed, and DFT didn't."]}, "run_times": {"this_property": ["r²SCAN single point (4 atoms, 5×5×5 k-mesh): 2 s on 4 vCPUs (Intel Xeon 6975P-C).", "r²SCAN relaxation, 2 runs (4 atoms, 2 steps): 5 s (500 k-points) and 8 s (2,916 k-points) on 4 vCPUs (Intel Xeon 6975P-C).", "r²SCAN DFPT electron–phonon coupling with its ground state, Boltzmann resistivity and Eliashberg equations (4 atoms, 9×9×9 k-mesh, 3×3×3 q-mesh, 22×22×22 fine k- and q-mesh): 15 min on 16 vCPUs (AMD EPYC).", "Together these used 4.1 vCPU-hours."]}}